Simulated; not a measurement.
{"formula": "Zr3Pt", "space_group": "Cmcm", "property": "Bader charges", "method": {"name": "r²SCAN, with Bader's analysis of the density", "program": "our DFT code", "known_error": "In our tests on over 100 crystals, our DFT code's and VASP's mean charges of an element differed by 0.01 e in the median, and by about 0.3 e at most, in perchlorates, where our DFT code's match a calculation with all the electrons."}, "notes": ["Sites are numbered by element in the order of the structure's list, and are given only where an element's atoms differ by 0.05 e or more.", "A Bader charge is not an oxidation state: in a salt it's usually smaller, and in an alloy it also counts how the atoms share the space.", "Our own script averages the atoms' charges, and gives any maximum of the density on a bond between two like atoms of a non-metal or metalloid to those atoms.", "Electrons between the atoms, as in an electride, count as an atom's unless the density has a maximum there.", "The values leave out spin–orbit coupling."], "caution": "The crystal's structure or ground state is in some doubt; see the notes after the results.", "structure": {"cell": {"a": 3.336, "b": 10.803, "c": 9.472}, "sites": [["Zr", "4c", 0, 0.0758, 0.25], ["Zr", "8f", 0, 0.3686, 0.0445], ["Pt", "4c", 0, 0.7793, 0.25]], "relaxed_in": "r²SCAN", "starting_structure": "a calculated one from the Alexandria database"}, "values": {"mean_charges_e": {"Zr": 0.77, "Pt": -2.32}, "charges_of_unlike_sites_e": {"Zr1": 1.0, "Zr2": 0.66}, "mean_basin_volumes_Å3": {"Zr": 19.4, "Pt": 27.1}}, "ground_state": {"method": "r²SCAN", "program": "our DFT code", "energy_above_hull_meV_per_atom": 21, "magnetic_order": "none"}, "notes_on_the_results": {"notes": ["The remaining notes are on the crystal's structure and ground state.", "The crystal lies 21 meV per atom above another structure of this formula, one from our own calculations in space group I-42m."]}, "run_times": {"this_property": ["Our DFT code, r²SCAN single point with Bader charges (8 atoms, 576 k-points): 32 s on 4 vCPUs (AMD EPYC)."]}}